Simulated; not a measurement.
{"formula": "BaDyCuTe3", "space_group": "Cmcm", "property": "band gap under pressure", "method": {"name": "r²SCAN+rVV10, from cells of slightly less and more volume with the shape and atoms relaxed, at 0 K", "program": "our DFT code", "known_error": "In our tests of r²SCAN on nine mostly stiff crystals without moments, the gap's dE/d ln V was on average 1.0 eV from the measured one and its dE/dP 7 meV per GPa, though a soft crystal's error per GPa can be many times that; none of those tests used our PAW files with 4f in the core."}, "notes": ["With 4f held in the core, the band edges are those of the other electrons, and the real crystal may have a 4f level between them.", "The slopes leave out spin–orbit coupling, which can change them.", "The remaining notes are on the crystal's structure and ground state.", "Dy is calculated as trivalent, with its 4f electrons held in the core, so their moment and levels are left out. Its PAW file is pslibrary's, regenerated with an added f projector that was set by agreement with VASP.", "r²SCAN+rVV10 puts Cu's and Ag's filled d levels too high, so such a compound's gap is typically 0.6 to 1.1 eV too narrow, and can close.", "With spin–orbit coupling a gap in r²SCAN+rVV10 is usually too narrow, so it needn't be nearer the real one than the gap without.", "The ground state's values with spin–orbit coupling are our DFT code's without it, plus the changes that VASP finds in r²SCAN, since our DFT code can't add it with our PAW files that hold 4f electrons in the core."], "caution": "Some of these results are doubtful; see the notes after them.", "structure": {"cell": {"a": 4.401, "b": 14.794, "c": 11.325}, "sites": [["Ba", "4c", 0, 0.2507, 0.25], ["Dy", "4a", 0, 0, 0], ["Cu", "4c", 0, 0.5331, 0.25], ["Te", "4c", 0, 0.9305, 0.25], ["Te", "8f", 0, 0.3628, 0.5609]], "relaxed_in": "r²SCAN+rVV10", "starting_structure": "a calculated one from the Materials Project"}, "values": {"gap_slope_with_pressure_meV_per_GPa": -49.7, "gap_slope_with_log_volume_eV": 2.1, "least_direct_gap_slope_with_log_volume_eV": 0.87, "hydrostatic_bulk_modulus_GPa": 42.2}, "ground_state": {"method": "r²SCAN+rVV10", "program": "our DFT code", "energy_above_hull_meV_per_atom": 0, "band_gap_eV": 0.71, "band_gap_with_spin_orbit_eV": 0.51, "magnetic_order_without_4f_moments": "none"}, "notes_on_the_results": {"notes": ["With 2% less and more volume (steps of 0.02 in ln V), and the shape and atoms relaxed, the pressure changes by +0.88 and −0.80 GPa, which is a bulk modulus of 42.2 GPa. Each 1% of volume changes a by 0.27%, b by 0.43% and c by 0.30%.", "The r²SCAN+rVV10 gap changes by −44 meV when squeezed and by +40 meV when stretched, so dE/d ln V is 2.10 eV and dE/dP is −49.7 meV per GPa.", "The least direct gap changes by −19 meV when squeezed and by +16 meV when stretched, so its dE/d ln V is 0.87 eV and its dE/dP is −20.7 meV per GPa.", "A slope of under 1 eV in the volume is within the method's error, so even its sign is unsure.", "The remaining notes are on the crystal's structure and ground state.", "The ground state's band edges weren't searched for again with spin–orbit coupling, so its gap with that may be too wide."]}, "run_times": {"this_property": ["Our DFT code, r²SCAN+rVV10 relaxation in a fixed cell, 6 runs (12 atoms, 120 k-points): from 16 s (1 step) to 23 s (4 steps) on 16 vCPUs (AMD EPYC), summing to 1.9 min.", "Our DFT code, r²SCAN+rVV10 single point with band energies, 3 runs (12 atoms, 80 k-points, bands at 54 k-points): 13 to 18 s each on 16 vCPUs (AMD EPYC), summing to 46 s.", "Together these used 42 vCPU-minutes."]}}